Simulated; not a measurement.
{"formula": "Sr2EuCu2GaO7", "space_group": "Ima2", "property": "relaxed structure and formation energy", "method": {"name": "r²SCAN+U (U = 3 eV on Cu)", "program": "dft", "known_error": "On oxides, oxysalts and halides of mono- and divalent Cu in our tests, each left out of the fit of its elements' energies, it missed measured formation enthalpies by 0.02 eV per atom on average. Its competing phases and elements may have used any of our builds. Put on one zero, their energies agreed within 0.13 meV per atom in nine of ten, but about one magnetic run in fifty ended in another state."}, "notes": ["A learned potential took the relaxation's first steps, and DFT finished it. No distortion of lower symmetry was looked for, except any that an order of spins or orbitals brings, so the crystal may be unstable against one.", "The hull is built from a list of measured and predicted phases of these elements, in the same method. Most of those were relaxed by a learned potential and then loosely by DFT, which in a few left the potential's cell as it was.", "The energies of the metals with a U, and of O₂, F₂ and Cl₂, each have a shift that is fitted to measured formation enthalpies.", "A label such as O1 counts that element's sites, in the structure's order.", "Our list of phases has no other structure of this formula, so none was compared.", "r²SCAN puts Eu's filled 4f levels too high, which narrows the gap of a compound of divalent Eu or closes it, and its volume can be 5% too small. It also binds trivalent Eu too weakly, by about 0.6 eV for each Eu atom beyond its usual error, in our test against measurement.", "Beside the open 4f shell of trivalent Ce, Eu or Yb, the gap in r²SCAN+U usually opens at the 4f levels, and was 4 to 8 times too narrow in our tests on five oxides.", "r²SCAN+U can choose the wrong magnetic order, or give one to a crystal that really has none."], "caution": "Some of these results are doubtful; see the notes after them.", "structure": {"cell": {"a": 22.903, "b": 5.513, "c": 5.41}, "sites": [["Sr", "8c", 0.1514, 0.0163, 0], ["Eu", "4a", 0, 0, 0.0032], ["Cu", "8c", 0.0746, 0.5009, 0.0035], ["Ga", "4b", 0.25, 0.5702, 0.9628], ["O", "4b", 0.25, 0.6216, 0.6159], ["O", "8c", 0.064, 0.2483, 0.2522], ["O", "8c", 0.0668, 0.7504, 0.7541], ["O", "8c", 0.1767, 0.0453, 0.5272]], "relaxed_in": "r²SCAN+U (U = 3 eV on Cu)", "before_relaxation": {"source": "a calculated one from the Materials Project", "space_group": "Ima2", "cell": {"a": 23.404, "b": 5.544, "c": 5.436}, "sites": [["Sr", "8c", 0.152, 0.0175, 0], ["Eu", "4a", 0, 0, 0.001], ["Cu", "8c", 0.0748, 0.5012, 0.0019], ["Ga", "4b", 0.25, 0.5718, 0.9636], ["O", "4b", 0.25, 0.6142, 0.6112], ["O", "8c", 0.0651, 0.2484, 0.2506], ["O", "8c", 0.0678, 0.7498, 0.7519], ["O", "8c", 0.1772, 0.0422, 0.5303]]}}, "values": {"formation_energy_eV_per_atom": -2.308, "energy_above_hull_meV_per_atom": 0, "band_gap_eV": 0.53, "gap_is_direct": false, "least_direct_gap_eV": 0.6, "density_g_per_cm3": 6.18, "volume_Å3_per_atom": 13.14, "magnetic_order": "ferrimagnetic", "kind_of_order_is_decided_in_this_method": false, "net_moment_μB_per_formula_unit": 6.0, "dimensions_of_bonding": 3, "is_polar": true, "nearest_neighbours_Å": {"Ga–O": 1.83, "Cu–O": 1.93, "Eu–O": 2.42, "Sr–O": 2.46}, "neighbours": {"Sr": "9 O at 2.46 to 3.15 Å [1 more O at 3.76 Å]", "Eu": "8 O at 2.42 to 2.47 Å [EuO₈ cube]", "Cu": "5 O (4 at 1.93 to 1.95 and 1 at 2.36 Å) [CuO₅ square pyramid]", "Ga": "4 O (2 at 1.83, 1 at 1.89 and 1 at 1.90 Å) [GaO₄ tetrahedron, angles 103 to 133°]", "O1": "2 Ga at 1.89 and 1.90 Å (125° apart) and 2 Sr at 2.46 Å", "O2 and O3": "2 Cu at 1.93 to 1.95 Å (166 to 169° apart), 2 Eu at 2.42 to 2.47 Å and 2 Sr at 2.74 to 2.79 Å", "O4": "1 Ga at 1.83 Å, 1 Cu at 2.36 Å and 4 Sr at 2.49 to 3.15 Å"}, "shortest_distances_of_other_pairs_Å": {"Eu–Cu": 3.2, "Sr–Cu": 3.2, "Sr–Ga": 3.34, "Ga–Ga": 3.35, "Cu–Cu": 3.42, "Sr–Eu": 3.47, "Sr–Sr": 3.74, "Eu–Eu": 3.86}, "lowest_mixture_of_other_formulas": [{"formula": "SrCuO2", "space_group": "Cmcm", "share_of_atoms": 0.462, "formation_energy_eV_per_atom": -1.993, "structure_is_from": "the Materials Project"}, {"formula": "Eu3GaO6", "space_group": "Cmc2_1", "share_of_atoms": 0.256, "formation_energy_eV_per_atom": -2.998, "structure_is_from": "the Materials Project"}, {"formula": "Sr3Ga4O9", "space_group": "P-1", "share_of_atoms": 0.205, "formation_energy_eV_per_atom": -2.631, "structure_is_from": "the Materials Project"}, {"formula": "CuO", "space_group": "C2/c", "share_of_atoms": 0.077, "formation_energy_eV_per_atom": -0.813, "structure_is_from": "the Materials Project"}], "energy_above_that_mixture_meV_per_atom": -17}, "notes_on_the_results": {"notes": ["Through its 9 O, Sr shares faces with 4 Sr, 1 Eu and 4 Cu, edges with 2 Ga, and corners with 5 Sr, 4 Eu and 2 Ga. Through its 8 O, Eu shares faces with 2 Sr, edges with 4 Eu and 8 Cu, and corners with 8 Sr. Through its 5 O, Cu shares faces with 4 Sr, edges with 4 Eu, and corners with 4 Cu (Cu–O–Cu 166 to 169°) and 1 Ga. Through its 4 O, Ga shares edges with 4 Sr, and corners with 4 Sr, 2 Cu and 2 Ga (Ga–O–Ga 125°).", "The formation energy is relative to fcc Sr (ferromagnetic in r²SCAN, unlike the real metal; the moments lower that metal by about 8 meV per Sr atom), distorted bcc Eu (antiferromagnetic in r²SCAN), Cu's fitted energy, α-Ga and O₂'s fitted energy.", "The relaxed crystal is itself among the listed phases, one from the Materials Project, and the Materials Project or the COD lists a sample in its space group.", "Its Eu has a moment of about 6 μB, which marks it as trivalent, or nearly so. The real trivalent ion has no moment in its ground state, since its orbital moment, which is left out here, cancels its spin. r²SCAN+U also puts its one empty majority-spin 4f level at or just above the Fermi level, which closes any real gap or makes it far too narrow.", "The magnetic order is undecided, since the lowest states are too close to rank with confidence.", "Occupations of the d shells' natural orbitals, out of 1 for each spin, with U = 3 eV on Cu: Cu, majority 1.00 × 3, 0.98, 0.97 and minority 1.00 × 3, 0.97, 0.42.", "The electrons with a U may settle in several states, and this is the lowest that a search found in this cell.", "The band gap is indirect, from a point near k = (1, 0.46, 0) to the zone-boundary point k = (0, 0.5, 0.5). Both edges of the gap belong to the majority spin. The least direct gap within one spin lies at a point near k = (1, 0.44, 0). Here k is in the reciprocal axes of the conventional cell."]}, "run_times": {"relaxation_and_ground_state": ["The learned potential PET-OMat, first guess at the structure, which DFT may not use (26 atoms): 10 s on 4 vCPUs (AMD EPYC).", "r²SCAN+U single point, 4 runs (26 atoms, spin-polarised): from 38 s to 42 s (both of those: 25 k-points) on 4 vCPUs (AMD EPYC), summing to 2.6 min.", "r²SCAN+U single point, 23 runs (spin-polarised): from 25 s (26 atoms, 72 k-points, light settings) to 1.7 min (26 atoms, 135 k-points) on 16 vCPUs, summing to 18 min.", "r²SCAN+U search for the lowest filling of the orbitals, 2 runs (26 atoms, 9 k-points, spin-polarised, light settings): 73 s to 8.2 min each on 4 vCPUs (AMD EPYC).", "r²SCAN+U relaxation, 3 runs (26 atoms, spin-polarised): from 64 s (64 k-points, 6 steps) to 3.8 min (147 k-points, 9 steps) on 16 vCPUs (AMD EPYC), summing to 6.8 min.", "r²SCAN+U single point with band energies, 3 runs (26 atoms, 120 k-points, spin-polarised): from 81 s (bands at 30 k-points) to 2.2 min (bands at 127 k-points) on 16 vCPUs (AMD EPYC), summing to 5.0 min.", "Together these used 8.8 vCPU-hours."]}}